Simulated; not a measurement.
{"formula": "CsNaHfBr6", "space_group": "P-31c", "property": "Bader charges", "method": {"name": "r²SCAN+rVV10, with Bader's analysis of the density", "program": "our DFT code", "known_error": "In our tests on over 100 crystals, our DFT code's and VASP's mean charges of an element differed by 0.01 e in the median, and by about 0.3 e at most, in perchlorates, where our DFT code's match a calculation with all the electrons."}, "notes": ["A Bader charge is not an oxidation state: in a salt it's usually smaller, and in an alloy it also counts how the atoms share the space.", "Our own script averages the atoms' charges, and gives any maximum of the density on a bond between two like atoms of a non-metal or metalloid to those atoms.", "The values leave out spin–orbit coupling.", "The remaining notes are on the crystal's structure and ground state.", "The gap of a halide in r²SCAN+rVV10 is typically 25 to 35% too narrow, by our tests.", "With spin–orbit coupling a gap in r²SCAN+rVV10 is usually too narrow, so it needn't be nearer the real one than the gap without."], "values": {"mean_charges_e": {"Cs": 0.88, "Na": 0.87, "Hf": 2.35, "Br": -0.68}, "mean_basin_volumes_Å3": {"Cs": 39.7, "Na": 9.3, "Hf": 12.5, "Br": 41.5}}, "structure": {"cell": {"a": 7.206, "c": 15.67}, "sites": [["Cs", "2b", 0, 0, 0], ["Na", "2c", "1/3", "2/3", 0.25], ["Hf", "2d", "2/3", "1/3", 0.25], ["Br", "12i", 0.0306, 0.3807, 0.6526]], "relaxed_in": "r²SCAN+rVV10", "starting_structure": "a calculated one from the Alexandria database"}, "ground_state": {"method": "r²SCAN+rVV10", "program": "our DFT code", "energy_above_hull_meV_per_atom": 65, "magnetic_order": "none"}, "notes_on_the_results": {"notes": ["The basins leave out 12% of the cell, where the density is under 0.001 electrons per bohr³."]}, "run_times": {"this_property": ["Our DFT code, r²SCAN+rVV10 single point with Bader charges (18 atoms, 75 k-points): 24 s on 16 vCPUs (Intel Xeon)."]}}